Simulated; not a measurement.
{"formula": "CoTiF6", "space_group": "C2/m", "property": "band gap and magnetic moments under pressure", "method": {"name": "r²SCAN+U (U = 2.3 eV on Co and 1.4 eV on Ti), from cells of slightly less and more volume with the shape and atoms relaxed, at 0 K", "program": "dft", "known_error": "In our tests of r²SCAN on nine mostly stiff crystals without moments, the gap's dE/d ln V was on average 1.0 eV from the measured one and its dE/dP 7 meV per GPa, though a soft crystal's error per GPa can be many times that, and those tests say nothing of a magnet's slopes."}, "notes": ["The remaining notes are on the crystal's structure and ground state.", "In our tests on five chlorides and bromides, the gap in r²SCAN with a U was up to 1.5 eV too narrow. We have tested no fluoride, whose gap may be several eV too narrow.", "r²SCAN+U can choose the wrong magnetic order, or give one to a crystal that really has none."], "caution": "Some of these results are doubtful; see the notes after them.", "values": {"gap_slope_with_pressure_meV_per_GPa": -19.5, "gap_slope_with_log_volume_eV": 0.49, "least_direct_gap_slope_with_log_volume_eV": 0.97, "log_moment_slope_with_log_volume": -0.01, "hydrostatic_bulk_modulus_GPa": 24.9}, "structure": {"cell": {"a": 9.148, "b": 5.543, "c": 5.275, "beta": 124.35}, "sites": [["Co", "2a", 0, 0, 0], ["Ti", "2d", 0, 0.5, 0.5], ["F", "4i", 0.2616, 0, 0.1667], ["F", "8j", 0.0492, 0.2611, 0.3074]], "relaxed_in": "r²SCAN+U (U = 2.3 eV on Co and 1.4 eV on Ti)", "starting_structure": "a calculated one from the Alexandria database"}, "ground_state": {"method": "r²SCAN+U", "program": "dft", "energy_above_hull_meV_per_atom": 0, "band_gap_eV": 2.94, "magnetic_order": "antiferromagnetic"}, "notes_on_the_results": {"notes": ["With 2% less and more volume (steps of 0.02 in ln V), and the shape and atoms relaxed, in the same magnetic order, the pressure changes by +0.54 and −0.46 GPa, which is a bulk modulus of 24.9 GPa. Each 1% of volume changes a by 0.45%, b by 0.03% and c by 0.54%, and the angles too.", "The r²SCAN+U gap changes by −11 meV when squeezed and by +9 meV when stretched, so dE/d ln V is 0.49 eV and dE/dP is −19.5 meV per GPa.", "The least direct gap changes by −20 meV when squeezed and by +19 meV when stretched, so its dE/d ln V is 0.97 eV and its dE/dP is −39.1 meV per GPa.", "The integral of the spin density's size, which is 0.38 μB per atom, changes by +0.01% when squeezed and by −0.02% when stretched, so d ln m/d ln V is −0.01.", "Its elastic constants didn't settle whether the structure is mechanically stable, and these results are for it with its symmetry kept.", "A slope of under 1 eV in the volume is within the method's error, so even its sign is unsure."]}, "run_times": {"this_property": ["r²SCAN+U relaxation in a fixed cell, 7 runs (16 atoms, 192 k-points, spin-polarised): from 21 s (1 step) to 81 s (4 steps) on 16 vCPUs, summing to 5.5 min.", "r²SCAN+U single point with band energies, 3 runs (16 atoms, 192 k-points, spin-polarised): from 18 s (bands at 51 k-points) to 25 s (bands at 50 k-points) on 16 vCPUs (AMD EPYC), summing to 62 s.", "Together these used 1.7 vCPU-hours."]}}